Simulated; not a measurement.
{"formula": "AgAu3", "space_group": "Pm-3m", "property": "orbital make-up of the electronic states", "method": {"name": "r²SCAN, with Löwdin's projections of the states", "program": "our DFT code", "known_error": "In our tests on 61 crystals, our DFT code and VASP agreed within 0.05 eV on a centre and 1 point on a share nine times in ten, but another choice of orbitals often changes a share by 10 to 60% of itself, and typically moves a centre by 0.1 eV, or by 0.3 for an early metal's d and 0.7 for a metal's p."}, "notes": ["Our DFT code projects the states on free atoms' orbitals, made orthogonal by Löwdin's method, and our own script averages over energy, so counts and shares are approximate.", "A shell's centre is the mean energy of the middle 80% of its filled states, over all its element's atoms, and its marks are the means around their 10% and 90% points. Its count includes its share of the bonds, so a formally empty shell has one too.", "Energies are from the Fermi level, and states are counted down to −12 eV. A shell may have gaps between its marks, so its centre is a mean and needn't be a level. Weight in a distant band can pull a mark far out, and the centre too.", "Densities of states are of both spins, and are converged to about 5%, except beside narrow peaks and in dips. Those at the Fermi level are averaged over about 0.1 eV, so beside a steep edge they take in its tail.", "These states are calculated without spin–orbit coupling, which would split Au 5d."], "caution": "Some of these results are doubtful; see the notes after them.", "values": {"filled_shells": {"Ag 4d": {"electrons_per_atom": 9.9, "centre_eV": -4.57, "lower_mark_eV": -6.3, "upper_mark_eV": -2.8}, "Au 5d": {"electrons_per_atom": 9.8, "centre_eV": -4.33, "lower_mark_eV": -6.3, "upper_mark_eV": -2.5}}, "states_at_the_fermi_level_per_eV_per_atom": 0.27, "mean_states_per_eV_per_atom_in_ranges_from_the_fermi_level": {"−1.5 to 0 eV": 0.25, "−0.3 to 0 eV": 0.25, "0 to 0.3 eV": 0.26, "0 to 1.5 eV": 0.26}, "shares_at_the_fermi_level_percent": {"Au 5d": 25, "Ag 4d": 3, "the rest": 72}, "states_at_the_fermi_level_per_eV_per_atom_of_its_element": {"Ag 4d": 0.036, "Au 5d": 0.089}}, "structure": {"cell": {"a": 4.116}, "sites": [["Ag", "1a", 0, 0, 0], ["Au", "3c", 0, 0.5, 0.5]], "relaxed_in": "r²SCAN", "starting_structure": "a calculated one from the Materials Project"}, "ground_state": {"method": "r²SCAN", "program": "our DFT code", "energy_above_hull_meV_per_atom": 0, "magnetic_order": "none"}, "notes_on_the_results": {"notes": ["Within 1.5 eV of the Fermi level the density of states, per eV and atom and averaged over about 0.1 eV, is highest (0.29) at −0.75 eV. Within 1.5 eV of the Fermi level it is lowest (0.20) at −0.40 eV.", "The rest of the states lies in shells that aren't named, such as most elements' outer s, or in no orbital, as between the atoms. At the Fermi level it is so large that the named shells are a poor description. Most metals' empty p shells aren't projected on, so their neighbours' counts and shares take in part of that weight."]}, "run_times": {"this_property": ["Our DFT code, r²SCAN single point with density of states (4 atoms, 9×9×9 k-mesh, 16×16×16 k-mesh for the density of states): 19 s on 4 vCPUs (Intel Xeon)."]}}